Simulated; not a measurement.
{"formula": "P2Te2O9", "space_group": "Cc", "property": "infrared spectrum", "method": {"name": "r²SCAN, from the harmonic vibrations at Γ and the Born charges", "program": "dft", "known_error": "In our tests of r²SCAN on 200 measured infrared and Raman lines of 41 crystals, half of the frequencies were within 1.6% and nine in ten within 7%, soft ones worst, but no intensity was compared with a measurement."}, "notes": ["By symmetry, the optical modes are 37A′ + 38A″, seen in both Raman and infrared spectra.", "Only a few kinds of bond are examined in naming a mode's motion, so it may also stretch others.", "The lines are at their harmonic, transverse frequencies. Stability away from Γ wasn't calculated. Intensities are areas, averaged over directions and for a mole of the formula as it's written. A relative one has the largest as 100. Brackets give the direction of the field that is absorbed. Only the main shares of the kinetic energy are given.", "The values leave out spin–orbit coupling.", "The remaining notes are on the crystal's structure and ground state.", "The gap in r²SCAN is typically 20 to 30% too narrow, by our tests.", "With spin–orbit coupling a gap in r²SCAN is usually too narrow, so it needn't be nearer the real one than the gap without."], "caution": "Some of these results are doubtful; see the notes after them.", "structure": {"cell": {"a": 5.373, "b": 13.675, "c": 9.606, "beta": 103.4}, "sites": [["P", "4a", 0, 0.0971, 0], ["P", "4a", 0.0588, 0.1832, 0.5913], ["Te", "4a", 0.0252, 0.4697, 0.0574], ["Te", "4a", 0.256, 0.2104, 0.2947], ["O", "4a", 0.0051, 0.2039, 0.9519], ["O", "4a", 0.0103, 0.1909, 0.4268], ["O", "4a", 0.0411, 0.2831, 0.6618], ["O", "4a", 0.0736, 0.0934, 0.1651], ["O", "4a", 0.1932, 0.0352, 0.9415], ["O", "4a", 0.2297, 0.4455, 0.4416], ["O", "4a", 0.3296, 0.1407, 0.6469], ["O", "4a", 0.3566, 0.3842, 0.1314], ["O", "4a", 0.4754, 0.1082, 0.3872]], "relaxed_in": "r²SCAN", "starting_structure": "a measured one from the Crystallography Open Database"}, "values": {"infrared_active_lines": 75, "strongest_line_cm-1": 960, "its_intensity_km_per_mol": 1674, "total_intensity_km_per_mol": 15499, "highest_polar_longitudinal_frequency_cm-1": 1138, "lines": [{"frequency_cm-1": 61, "symmetry": "A″ (∥ b)", "relative_intensity": 0, "raman_active": true, "kinetic_energy": "Te 49%, O 34%, P 16%"}, {"frequency_cm-1": 70, "symmetry": "A′ (⊥ b)", "relative_intensity": 1, "raman_active": true, "kinetic_energy": "Te 45%, O 44%"}, {"frequency_cm-1": 80, "symmetry": "A″ (∥ b)", "relative_intensity": 0, "raman_active": true, "kinetic_energy": "O 54%, Te 42%"}, {"frequency_cm-1": 86, "symmetry": "A′ (⊥ b)", "relative_intensity": 0, "raman_active": true, "kinetic_energy": "Te 60%, O 38%"}, {"frequency_cm-1": 100, "symmetry": "A″ (∥ b)", "relative_intensity": 0, "raman_active": true, "kinetic_energy": "O 58%, Te 38%"}, {"frequency_cm-1": 104, "symmetry": "A″ (∥ b)", "relative_intensity": 0, "raman_active": true, "kinetic_energy": "Te 50%, O 40%"}, {"frequency_cm-1": 107, "symmetry": "A′ (⊥ b)", "relative_intensity": 3, "raman_active": true, "kinetic_energy": "Te 68%, O 28%"}, {"frequency_cm-1": 119, "symmetry": "A′ (⊥ b)", "relative_intensity": 1, "raman_active": true, "kinetic_energy": "O 73%, P 18%", "motion": "shifts PO₄ groups"}, {"frequency_cm-1": 123, "symmetry": "A″ (∥ b)", "relative_intensity": 1, "raman_active": true, "kinetic_energy": "Te 49%, O 41%"}, {"frequency_cm-1": 132, "symmetry": "A′ (⊥ b)", "relative_intensity": 0, "raman_active": true, "kinetic_energy": "O 72%, Te 17%"}, {"frequency_cm-1": 147, "symmetry": "A″ (∥ b)", "relative_intensity": 3, "raman_active": true, "kinetic_energy": "O 69%, Te 24%"}, {"frequency_cm-1": 153, "symmetry": "A′ (⊥ b)", "relative_intensity": 0, "raman_active": true, "kinetic_energy": "O 69%, Te 19%"}, {"frequency_cm-1": 171, "symmetry": "A″ (∥ b)", "relative_intensity": 2, "raman_active": true, "kinetic_energy": "O 85%", "motion": "turns PO₄ groups"}, {"frequency_cm-1": 175, "symmetry": "A″ (∥ b)", "relative_intensity": 1, "raman_active": true, "kinetic_energy": "O 65%, Te 20%, P 15%"}, {"frequency_cm-1": 177, "symmetry": "A′ (⊥ b)", "relative_intensity": 24, "raman_active": true, "kinetic_energy": "O 48%, Te 39%"}, {"frequency_cm-1": 184, "symmetry": "A′ (⊥ b)", "relative_intensity": 6, "raman_active": true, "kinetic_energy": "O 58%, Te 30%"}, {"frequency_cm-1": 186, "symmetry": "A″ (∥ b)", "relative_intensity": 17, "raman_active": true, "kinetic_energy": "O 56%, Te 30%"}, {"frequency_cm-1": 193, "symmetry": "A′ (⊥ b)", "relative_intensity": 1, "raman_active": true, "kinetic_energy": "O 84%", "motion": "turns PO₄ groups"}, {"frequency_cm-1": 195, "symmetry": "A′ (⊥ b)", "relative_intensity": 15, "raman_active": true, "kinetic_energy": "O 52%, Te 34%"}, {"frequency_cm-1": 197, "symmetry": "A″ (∥ b)", "relative_intensity": 5, "raman_active": true, "kinetic_energy": "O 74%, Te 22%"}, {"frequency_cm-1": 213, "symmetry": "A″ (∥ b)", "relative_intensity": 22, "raman_active": true, "kinetic_energy": "O 50%, Te 38%"}, {"frequency_cm-1": 216, "symmetry": "A′ (⊥ b)", "relative_intensity": 44, "raman_active": true, "kinetic_energy": "O 64%, Te 23%"}, {"frequency_cm-1": 227, "symmetry": "A″ (∥ b)", "relative_intensity": 2, "raman_active": true, "kinetic_energy": "O 61%, Te 31%"}, {"frequency_cm-1": 237, "symmetry": "A′ (⊥ b)", "relative_intensity": 39, "raman_active": true, "kinetic_energy": "O 68%, Te 23%"}, {"frequency_cm-1": 237, "symmetry": "A″ (∥ b)", "relative_intensity": 4, "raman_active": true, "kinetic_energy": "O 77%"}, {"frequency_cm-1": 238, "symmetry": "A′ (⊥ b)", "relative_intensity": 7, "raman_active": true, "kinetic_energy": "Te 46%, O 46%"}, {"frequency_cm-1": 257, "symmetry": "A″ (∥ b)", "relative_intensity": 6, "raman_active": true, "kinetic_energy": "O 48%, Te 43%"}, {"frequency_cm-1": 272, "symmetry": "A′ (⊥ b)", "relative_intensity": 29, "raman_active": true, "kinetic_energy": "O 74%"}, {"frequency_cm-1": 285, "symmetry": "A′ (⊥ b)", "relative_intensity": 3, "raman_active": true, "kinetic_energy": "O 90%", "motion": "turns PO₄ groups"}, {"frequency_cm-1": 294, "symmetry": "A″ (∥ b)", "relative_intensity": 0, "raman_active": true, "kinetic_energy": "O 68%, Te 20%"}, {"frequency_cm-1": 313, "symmetry": "A″ (∥ b)", "relative_intensity": 2, "raman_active": true, "kinetic_energy": "O 73%, P 20%"}, {"frequency_cm-1": 324, "symmetry": "A′ (⊥ b)", "relative_intensity": 8, "raman_active": true, "kinetic_energy": "O 96%"}, {"frequency_cm-1": 332, "symmetry": "A″ (∥ b)", "relative_intensity": 0, "raman_active": true, "kinetic_energy": "O 92%"}, {"frequency_cm-1": 346, "symmetry": "A″ (∥ b)", "relative_intensity": 5, "raman_active": true, "kinetic_energy": "O 77%, Te 21%", "motion": "turns PO₄ groups"}, {"frequency_cm-1": 356, "symmetry": "A′ (⊥ b)", "relative_intensity": 3, "raman_active": true, "kinetic_energy": "O 95%"}, {"frequency_cm-1": 365, "symmetry": "A″ (∥ b)", "relative_intensity": 2, "raman_active": true, "kinetic_energy": "O 97%", "motion": "bends PO₄ groups"}, {"frequency_cm-1": 367, "symmetry": "A′ (⊥ b)", "relative_intensity": 1, "raman_active": true, "kinetic_energy": "O 98%", "motion": "bends PO₄ groups"}, {"frequency_cm-1": 393, "symmetry": "A′ (⊥ b)", "relative_intensity": 10, "raman_active": true, "kinetic_energy": "O 89%", "motion": "bends PO₄ groups"}, {"frequency_cm-1": 410, "symmetry": "A″ (∥ b)", "relative_intensity": 0, "raman_active": true, "kinetic_energy": "O 90%", "motion": "bends PO₄ groups"}, {"frequency_cm-1": 411, "symmetry": "A′ (⊥ b)", "relative_intensity": 4, "raman_active": true, "kinetic_energy": "O 85%"}, {"frequency_cm-1": 420, "symmetry": "A″ (∥ b)", "relative_intensity": 0, "raman_active": true, "kinetic_energy": "O 81%, Te 15%"}, {"frequency_cm-1": 441, "symmetry": "A″ (∥ b)", "relative_intensity": 0, "raman_active": true, "kinetic_energy": "O 94%", "motion": "bends PO₄ groups"}, {"frequency_cm-1": 442, "symmetry": "A′ (⊥ b)", "relative_intensity": 8, "raman_active": true, "kinetic_energy": "O 95%", "motion": "bends PO₄ groups"}, {"frequency_cm-1": 457, "symmetry": "A″ (∥ b)", "relative_intensity": 2, "raman_active": true, "kinetic_energy": "O 88%", "motion": "bends PO₄ groups"}, {"frequency_cm-1": 469, "symmetry": "A′ (⊥ b)", "relative_intensity": 0, "raman_active": true, "kinetic_energy": "O 83%", "motion": "bends PO₄ groups"}, {"frequency_cm-1": 517, "symmetry": "A″ (∥ b)", "relative_intensity": 6, "raman_active": true, "kinetic_energy": "O 77%, P 22%", "motion": "bends PO₄ groups"}, {"frequency_cm-1": 518, "symmetry": "A′ (⊥ b)", "relative_intensity": 1, "raman_active": true, "kinetic_energy": "O 83%, P 16%", "motion": "bends PO₄ groups"}, {"frequency_cm-1": 536, "symmetry": "A″ (∥ b)", "relative_intensity": 0, "raman_active": true, "kinetic_energy": "O 72%, P 26%", "motion": "bends PO₄ groups"}, {"frequency_cm-1": 537, "symmetry": "A′ (⊥ b)", "relative_intensity": 0, "raman_active": true, "kinetic_energy": "O 72%, P 26%", "motion": "bends PO₄ groups"}, {"frequency_cm-1": 563, "symmetry": "A′ (⊥ b)", "relative_intensity": 7, "raman_active": true, "kinetic_energy": "O 75%, P 25%", "motion": "bends PO₄ groups"}, {"frequency_cm-1": 573, "symmetry": "A′ (⊥ b)", "relative_intensity": 9, "raman_active": true, "kinetic_energy": "O 76%, P 23%", "motion": "bends PO₄ groups"}, {"frequency_cm-1": 580, "symmetry": "A″ (∥ b)", "relative_intensity": 0, "raman_active": true, "kinetic_energy": "O 75%, P 23%", "motion": "bends PO₄ groups"}, {"frequency_cm-1": 589, "symmetry": "A″ (∥ b)", "relative_intensity": 0, "raman_active": true, "kinetic_energy": "O 77%, P 22%", "motion": "bends PO₄ groups"}, {"frequency_cm-1": 590, "symmetry": "A′ (⊥ b)", "relative_intensity": 12, "raman_active": true, "kinetic_energy": "O 71%, P 26%", "motion": "bends PO₄ groups"}, {"frequency_cm-1": 592, "symmetry": "A″ (∥ b)", "relative_intensity": 1, "raman_active": true, "kinetic_energy": "O 77%, P 22%", "motion": "bends PO₄ groups"}, {"frequency_cm-1": 610, "symmetry": "A′ (⊥ b)", "relative_intensity": 0, "raman_active": true, "kinetic_energy": "O 79%, P 19%", "motion": "bends PO₄ groups"}, {"frequency_cm-1": 614, "symmetry": "A″ (∥ b)", "relative_intensity": 17, "raman_active": true, "kinetic_energy": "O 82%, P 16%", "motion": "bends PO₄ groups"}, {"frequency_cm-1": 751, "symmetry": "A′ (⊥ b)", "relative_intensity": 27, "raman_active": true, "kinetic_energy": "O 92%", "motion": "stretches Te–O"}, {"frequency_cm-1": 765, "symmetry": "A″ (∥ b)", "relative_intensity": 27, "raman_active": true, "kinetic_energy": "O 90%", "motion": "stretches Te–O"}, {"frequency_cm-1": 944, "symmetry": "A′ (⊥ b)", "relative_intensity": 49, "raman_active": true, "kinetic_energy": "O 78%, P 22%", "motion": "stretches P–O"}, {"frequency_cm-1": 948, "symmetry": "A″ (∥ b)", "relative_intensity": 36, "raman_active": true, "kinetic_energy": "O 81%, P 18%", "motion": "stretches P–O"}, {"frequency_cm-1": 953, "symmetry": "A′ (⊥ b)", "relative_intensity": 87, "raman_active": true, "kinetic_energy": "O 69%, P 30%", "motion": "stretches P–O"}, {"frequency_cm-1": 954, "symmetry": "A″ (∥ b)", "relative_intensity": 24, "raman_active": true, "kinetic_energy": "O 62%, P 37%", "motion": "stretches P–O antisymmetrically"}, {"frequency_cm-1": 957, "symmetry": "A″ (∥ b)", "relative_intensity": 2, "raman_active": true, "kinetic_energy": "O 88%", "motion": "stretches P–O"}, {"frequency_cm-1": 960, "symmetry": "A′ (⊥ b)", "relative_intensity": 100, "raman_active": true, "kinetic_energy": "O 58%, P 42%", "motion": "stretches P–O antisymmetrically"}, {"frequency_cm-1": 971, "symmetry": "A′ (⊥ b)", "relative_intensity": 28, "raman_active": true, "kinetic_energy": "O 87%", "motion": "stretches P–O"}, {"frequency_cm-1": 971, "symmetry": "A″ (∥ b)", "relative_intensity": 90, "raman_active": true, "kinetic_energy": "O 72%, P 27%", "motion": "stretches P–O"}, {"frequency_cm-1": 981, "symmetry": "A′ (⊥ b)", "relative_intensity": 47, "raman_active": true, "kinetic_energy": "O 67%, P 32%", "motion": "stretches P–O antisymmetrically"}, {"frequency_cm-1": 987, "symmetry": "A′ (⊥ b)", "relative_intensity": 28, "raman_active": true, "kinetic_energy": "O 63%, P 36%", "motion": "stretches P–O antisymmetrically"}, {"frequency_cm-1": 991, "symmetry": "A″ (∥ b)", "relative_intensity": 0, "raman_active": true, "kinetic_energy": "O 59%, P 41%", "motion": "stretches P–O antisymmetrically"}, {"frequency_cm-1": 999, "symmetry": "A′ (⊥ b)", "relative_intensity": 28, "raman_active": true, "kinetic_energy": "O 58%, P 41%", "motion": "stretches P–O antisymmetrically"}, {"frequency_cm-1": 1006, "symmetry": "A″ (∥ b)", "relative_intensity": 0, "raman_active": true, "kinetic_energy": "O 63%, P 37%", "motion": "stretches P–O antisymmetrically"}, {"frequency_cm-1": 1040, "symmetry": "A″ (∥ b)", "relative_intensity": 4, "raman_active": true, "kinetic_energy": "O 62%, P 38%", "motion": "stretches P–O antisymmetrically"}, {"frequency_cm-1": 1078, "symmetry": "A′ (⊥ b)", "relative_intensity": 0, "raman_active": true, "kinetic_energy": "O 62%, P 38%", "motion": "stretches P–O antisymmetrically"}, {"frequency_cm-1": 1114, "symmetry": "A″ (∥ b)", "relative_intensity": 10, "raman_active": true, "kinetic_energy": "O 59%, P 40%", "motion": "stretches P–O antisymmetrically"}]}, "ground_state": {"method": "r²SCAN", "program": "dft", "energy_above_hull_meV_per_atom": 0, "magnetic_order": "none"}, "notes_on_the_results": {"notes": ["The second strongest line, at 971 cm⁻¹, is 90% as strong as the strongest, so a small error could make them change places.", "The Born charges, as means over directions and each element's atoms, are 4.22 for P, 5.23 for Te and −2.10 for O. A line's dipole needn't follow from the mean Born charges, since their principal values run from 3.31 to 5.53 for P, from 3.47 to 6.51 for Te and from −4.28 to −0.79 for O."]}, "run_times": {"this_property": ["r²SCAN DFPT Γ-point phonons, permittivity and Born charges with their ground state (26 atoms, 30 k-points, further k-points of its own for the field's response): 74 s on 16 vCPUs (AMD EPYC)."]}}